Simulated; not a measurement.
{"formula": "LiBaGaAs2", "space_group": "C2/m", "property": "spin–orbit splittings at the band edges", "method": {"name": "r²SCAN with spin–orbit coupling", "program": "dft", "known_error": "In our tests on 11 semiconductors with no atom heavier than tellurium, r²SCAN's split-off energies were typically 5% under the measured ones (in Carrier and Wei, arXiv:cond-mat/0403409), while its gaps are usually too narrow, and its spin splittings have had only one test against measurement (Sakano et al., arXiv:1205.3005)."}, "notes": ["The bands, and so the gap, were made self-consistent with spin–orbit coupling, with no atom moved.", "The crystal has an inversion, which with time reversal keeps every level twofold, so no band's spins are split.", "Coordinates of k are in the reciprocal axes of the conventional cell."], "caution": "Some of these results are doubtful; see the notes after them.", "structure": {"cell": {"a": 13.263, "b": 4.212, "c": 10.232, "beta": 122.23}, "sites": [["Li", "4i", 0.1437, 0, 0.4295], ["Ba", "4i", 0.3175, 0, 0.8499], ["Ga", "4i", 0.4663, 0, 0.3188], ["As", "4i", 0.0541, 0, 0.8406], ["As", "4i", 0.3378, 0, 0.4258]], "relaxed_in": "r²SCAN", "starting_structure": "a calculated one from the Alexandria database"}, "values": {"r²SCAN_gap_without_the_coupling_eV": 0.61, "r²SCAN_gap_with_the_coupling_eV": 0.55, "valence_top_at": "Γ", "conduction_bottom_at": "zone-boundary point k = (1, 0, 0)", "valence_spin_splitting_meV": 0, "valence_spin_splitting_coefficient_α_eV_Å": 0, "conduction_spin_splitting_meV": 0, "conduction_spin_splitting_coefficient_α_eV_Å": 0}, "ground_state": {"method": "r²SCAN", "program": "dft", "energy_above_hull_meV_per_atom": 0, "magnetic_order": "none"}, "notes_on_the_results": {"notes": ["Without the coupling, the valence edge at Γ has three levels within 487 meV. With it, the second pair of levels there lies 173 meV lower than the first, and the third 607 meV lower. The closest fit to one threefold level has a split-off energy of 305 meV. That doesn't count as a value, since levels so far apart may be unrelated, and fit by chance.", "Without the coupling, the conduction edge isn't a threefold level that lies clear of the other bands, so it gets no split-off energy.", "The remaining notes are on the crystal's structure and ground state.", "At its size, the gap in r²SCAN is typically 20 to 40% too narrow, by our tests, and can be under half the real one."]}, "run_times": {"this_property": ["r²SCAN+SOC single point with band energies (10 atoms, 81 k-points, with a search for the band edges over many further k-points): 29 s on 16 vCPUs (Intel Xeon)."]}}